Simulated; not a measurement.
{"formula": "CrP4", "space_group": "C2/c", "property": "relaxed structure and ground state", "method": {"name": "r²SCANh", "program": "dft", "in_general": "The crystal is relaxed with density functional theory in a plane-wave PAW code, using r²SCANh, a hybrid of r²SCAN with a tenth of exact exchange, with spin. DFT starts from a learned potential's guess (PET-MAD or PET-OMat) where that lies near the starting structure, and from the starting structure too where the guess goes far. A few collinear magnetic orders are tried wherever a moment survives, and the relaxation keeps the starting symmetry unless such an order lowers it. All this is at 0 K, for perfectly ordered crystals, without zero-point energy, spin–orbit coupling, a Hubbard U or long-range dispersion forces. Here r²SCAN relaxes each crystal first and searches its magnetic orders. r²SCANh then relaxes it again on a coarser k-mesh, and its energy is corrected to the usual mesh by the change that r²SCAN shows between the two. That leaves an error of about 2 meV per atom in an insulator, and up to 20 in a metal. Where both functionals give a crystal no moments and a gap of over 0.15 eV, and r²SCAN shows that the coarser mesh displaces its structure, that is corrected in the same way.", "caveats": ["In a magnetic alloy or element, r²SCANh has several states of the d orbitals, and one of lower symmetry may lie below this one. In our tests in HSE06 one did in four of eight such metals, by 0.04 to 0.21 eV per atom."]}, "notes": ["In a magnetic alloy or element, r²SCANh has several states of the d orbitals, and one of lower symmetry may lie below this one. In our tests in HSE06 one did in four of eight such metals, by 0.04 to 0.21 eV per atom.", "r²SCANh began from r²SCAN's result, and ran on a coarser k-mesh. Its energy is corrected to the usual mesh by the change that r²SCAN shows between the two, which in a metal leaves it uncertain by 5 to 20 meV per atom."], "values": {"volume_Å3_per_atom": 15.98, "density_g_per_cm3": 3.65, "formation_energy_eV_per_atom": -0.294, "band_gap_eV": 0.0, "magnetic_order": "ferromagnetic", "net_spin_moment_μB_per_formula_unit": 2.0, "largest_atomic_spin_moment_μB": 2.13}, "structure": {"cell": {"a": 5.201, "b": 10.87, "c": 6.138, "beta": 112.91}, "sites": [["Cr", "4e", 0, 0.0796, 0.25], ["P", "8f", 0.2266, 0.2645, 0.8144], ["P", "8f", 0.2308, 0.423, 0.3243]], "relaxed_in": "r²SCANh", "starting_structure": "a calculated one from the Materials Project", "before_relaxation": {"space_group": "C2/c", "cell": {"a": 5.174, "b": 10.696, "c": 5.725, "beta": 110.62}, "sites": [["Cr", "4e", 0, 0.061, 0.25], ["P", "8f", 0.2263, 0.2801, 0.8097], ["P", "8f", 0.2274, 0.4114, 0.3226]]}}, "notes_on_the_results": {"notes": ["Relaxed CrP₄: space group C2/c, 10 atoms in the primitive cell, 15.98 Å³ per atom, 3.65 g/cm³", "Neighbours: Cr has 6 P (2 at 2.34, 2 at 2.36 and 2 at 2.44 Å) [CrP₆ octahedron, angles 85 to 94°]. P1 has 3 P (1 at 2.17, 1 at 2.22 and 1 at 2.25 Å) and 1 Cr at 2.34 Å. P2 has 2 P at 2.21 and 2.25 Å and 2 Cr at 2.36 and 2.44 Å. The shortest Cr–Cr distance is 3.52 Å.", "Formation energy: −0.294 eV per atom, from antiferromagnetic bcc Cr (space group Im-3m) and black P (space group Cmce; measured enthalpies usually start from red P or else from white P, which lies higher).", "Magnetism: ferromagnetic, with a net moment of 2.00 μB per formula unit (μ₀M = 0.292 T). The moments within atomic spheres, whose radii are about 0.4 of each atom's shortest bond and so grow with it, are Cr 2.13, P1 −0.04, P2 −0.05 μB. r²SCAN gives smaller moments or none. These came from a start with parallel high spins in r²SCANh. Opposed spins of that size weren't tried, so they may lie lower. In r²SCAN itself, the best order with opposed spins lies 5.2 meV per Cr below parallel spins.", "r²SCAN had relaxed the crystal to 15.54 Å³ per atom.", "Band gap (r²SCANh): none, so it is a metal."]}, "run_times": {"this_calculation": ["r²SCAN single point, 9 runs: from 6 s (10 atoms, 60 k-points, spin-polarised) to 17 s (10 atoms, 288 k-points) on 4 vCPUs, summing to 97 s.", "r²SCAN single point, 34 runs: from 5 s (10 atoms, 240 k-points, spin-polarised, light settings) to 40 s (20 atoms, 360 k-points, spin-polarised) on 16 vCPUs, summing to 8.2 min.", "r²SCAN relaxation, 7 runs: from 7 s (10 atoms, 120 k-points, 6 steps) to 41 s (20 atoms, 60 k-points, spin-polarised, 7 steps) on 16 vCPUs, summing to 2.5 min.", "r²SCANh single point, 3 runs: from 22 s (10 atoms, 60 k-points, spin-polarised) to 30 s (20 atoms, 30 k-points, spin-polarised) on 16 vCPUs, summing to 78 s.", "r²SCANh single point, 4 runs (spin-polarised): from 2.6 min (10 atoms, 60 k-points) to 5.1 min (20 atoms, 30 k-points) on 16 vCPUs, summing to 16 min.", "r²SCANh relaxation, 3 runs (10 atoms, 60 k-points, spin-polarised): from 6.9 min (4 steps) to 9.4 min (6 steps) on 16 vCPUs, summing to 23 min.", "r²SCANh relaxation (20 atoms, 30 k-points, spin-polarised, 6 steps): 2.3 min on 16 vCPUs (AMD EPYC).", "Together these used 14 vCPU-hours."]}}